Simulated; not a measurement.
{"formula": "AuSbTeO6", "space_group": "P-31c", "property": "band gap", "method": {"name": "HSE06, without phonons or spin–orbit coupling, but for the values that name the coupling", "program": "dft", "known_error": "In our tests on 31 oxides and halides of Zn, Cd, Ga, In, Ge, Sn or Sb, HSE06's gap was nearly always narrower than the measured one, by 0.55 eV on average."}, "notes": ["The change that spin–orbit coupling makes to the gap is from HSE06 made self-consistent with it."], "caution": "Some of these results are doubtful; see the notes after them.", "structure": {"cell": {"a": 5.277, "c": 10.393}, "sites": [["Au", "2b", 0, 0, 0], ["Sb", "2c", "1/3", "2/3", 0.25], ["Te", "2d", "2/3", "1/3", 0.25], ["O", "12i", 0.0077, 0.3809, 0.6454]], "relaxed_in": "r²SCAN", "starting_structure": "a calculated one from the Alexandria database"}, "values": {"band_gap_eV": 0.48, "gap_type": "direct", "valence_top_at": "Γ", "conduction_bottom_at": "Γ", "least_direct_gap_eV": 0.48, "band_gap_with_spin_orbit_eV": 0.25, "least_direct_gap_with_spin_orbit_eV": 0.25}, "ground_state": {"method": "r²SCAN", "program": "dft", "energy_above_hull_meV_per_atom": 110, "band_gap_eV": 0.0, "band_gap_with_spin_orbit_eV": 0.0, "magnetic_order": "none"}, "notes_on_the_results": {"notes": ["In so narrow a gap the coupling may have inverted the bands, which this calculation doesn't check.", "The remaining notes are on the crystal's structure and ground state.", "The ground state's bands, in r²SCAN, touch or overlap only slightly, and that functional can close a real gap.", "Spin–orbit coupling takes the ground state's density of states at the Fermi level from 0.12 to 0.17 per eV per atom."]}, "run_times": {"this_property": ["HSE06 single point with band energies, 4 runs (18 atoms): from 32 s (75 k-points, bands at 3 k-points) to 68 s (75 k-points, bands at 10 k-points) on 16 vCPUs (AMD EPYC), summing to 2.9 min.", "HSE06+SOC single point with band energies, 3 runs (18 atoms, 48 k-points): from 2.7 min (bands at 2 k-points) to 2.8 min (bands at 3 k-points) on 32 vCPUs (AMD EPYC), summing to 8.2 min.", "Together these used 5.2 vCPU-hours."]}}